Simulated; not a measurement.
{"title": "Co-reactant's ligand exchange, on α-cristobalite SiO₂(101) with 4.9 single silanols per nm²: first Si₂Cl₆ binds at O–H and loses Cl as HCl; and in this step H₂ replaces the grafted group's Cl with H, releasing HCl", "sort": "co-reactant's ligand exchange", "process": "Steps of this sort occur in a co-reactant's half-cycle of atomic layer deposition. These molecules and this surface are one of many combinations that were calculated for comparison, and need not be a working process.", "equation": "O–Si(SiCl₃)Cl₂* + H₂ → O–SiH(SiCl₃)Cl* + HCl", "notation": "A star marks what is bound to the surface. The atoms before a grafted atom count the surface's hydrogens that its ligands have taken, and it may be bonded to more. SiCl₃ is trichlorosilyl.", "surface": "α-cristobalite SiO₂(101) with 4.9 single silanols per nm², carrying the product of O–H* + Si₂Cl₆ → O–Si(SiCl₃)Cl₂* + HCl. Its Si atom is bonded to one O of the face's own", "molecules": ["Si₂Cl₆, hexachlorodisilane (HCDS)", "H₂, hydrogen", "HCl, hydrogen chloride"], "series": [{"series": "on α-cristobalite SiO₂(101) with 4.9 single silanols per nm²: first a precursor of Si binds at O–H and loses Cl as HCl; and in this step H₂ replaces the grafted group's Cl with H, releasing HCl", "what_changes": "the rest of the precursor", "here": "Si₂Cl₆"}, {"series": "on α-cristobalite SiO₂(101) with 4.9 single silanols per nm²: first Si₂Cl₆ binds at O–H and loses Cl as HCl; and in this step HY replaces the grafted group's Cl with Y, releasing HCl", "what_changes": "the molecule HY", "here": "H₂"}], "method": {"slab": "The slab was cut from the bulk crystal, with two sheets of tetrahedra. Its lowest layers are held at the bulk's places, and their cut bonds are capped with H. Its top was annealed with the learned potential PET-MAD-S 1.6, and r²SCAN+rVV10 then chose among several forms. The cell has r²SCAN+rVV10's own lattice constants. For this record DFT relaxed all but the 40 held atoms of the slab's 118 (Si₃₄H₁₅O₆₄Cl₅), in a periodic cell of 12.86 by 12.86 Å at 99° (1.63 nm²) that is 30 Å high. Any DFT that went into making the slab beforehand, as for its lattice constants, was done in our DFT code, another plane-wave PAW code.", "dft": "Plane-wave PAW DFT in VASP 6.6.1, with a cutoff of 500 eV, the Γ point alone, Gaussian smearing of 0.01 eV and a dipole correction. Each gas is one molecule in a box, at the same cutoff. The PAW datasets are VASP's Cl_h, H_GW, O_GW_new and Si, whose projectors are applied in real space on slabs. Structures were converged on r²SCAN+rVV10's own forces, to 0.03 eV/Å unless a doubt says otherwise, by our optimiser, in which a learned potential only chooses the next point. Each energy is then a single point from a fresh start, with its total moment held at a whole number. Where a closed shell on a slab had orbitals that polarise easily, or a narrow gap, a start with opposed moments was tried too, and a triplet if that won, if the gap was narrow or, in r²SCAN+rVV10, if one atom had filled and empty levels close together. A molecule with a small gap was tried at other total moments. Other methods began from r²SCAN+rVV10's moments, and on a slab kept an open shell's total. The lowest state is given, and that search can miss a lower one. The values in HSE06-D3(BJ), rev-vdW-DF2 and RPBE are such single points on r²SCAN+rVV10's structures, and not those methods' own minima or saddles. RPBE has no dispersion term, so can put a state that dispersion binds, as it does a large adsorbed molecule, far too high. Short launches in RPBE start each run, seed its spins, and print the charges of r²SCAN+rVV10's orbitals, which they then hold still. Their energies and forces, of which VASP can warn, aren't used.", "search": "Paths were searched with the potential PET-MAD (PET-MAD-S 1.6, learned from r²SCAN without spin), with D3(BJ) added. From 2 choices of reacting atoms it relaxed 224 poses with the bonds half made, tried to climb from 32 of them to saddles, and drove the bonds from 20 other starts, and found 52 paths, repeats included. A second learned potential made 161 further searches for saddles and relaxed 200 poses of the adsorbed gas. 4 of the lowest paths were then tried in DFT. The record gives one that runs downhill from the gas if there is one, and otherwise the lowest, preferring those without side reactions. Each saddle has a negative curvature in DFT, and was followed down on both sides. A lower path, or another reaction altogether, may exist. Any barrier between the gas and the path's start wasn't searched for in DFT.", "clusters": "A value “on a cluster” is the slab's in HSE06-D3(BJ), plus the named method's less HSE06-D3(BJ)'s on H6Cl2OSi2, which is cut from each structure around the reacting atoms, with H on its 4 cut bonds. A gas is its own cluster. Those runs are PySCF's, all-electron and scalar-relativistic (X2C), with density fitting and no counterpoise correction. The functionals are in x2c-TZVPPall with added diffuse functions, and the VV10 and rVV10 terms are evaluated on densities that were converged without them. CCSD(T) is on restricted Hartree–Fock orbitals in x2c-TZVPPall, with a frozen core, and without the empty natural orbitals that MP2 and HSE06 hardly fill. MP2 adds those orbitals and the step to x2c-QZVPPall with diffuse functions, without extrapolating. Whatever the cluster leaves out, such as most of a molecule's binding by dispersion, stays the hybrid's. As a test of the cut, the change from r²SCAN+rVV10 to HSE06-D3(BJ) in the barrier differs by 0.01 eV between cluster and slab, or 1% of that value. In six other cases, ωB97M-V's values on a cluster lay a mean 0.07 eV (6%) from its values on the whole slab in our DFT code, mostly binding more, and 0.19 eV (25%) for one adsorption.", "zero_point_terms": "They are harmonic, from the vibrations of 7 atoms at and around the reacting bonds, with all the others held. Each is for r²SCAN+rVV10's own states, and needn't suit a method whose value is between others. DFT's are from central differences of 0.03 Å, which soften the turning of an X–H, so that a free H₂'s or HF's reads up to about 200i cm⁻¹. "}, "known_errors": ["This sort of step missed our check against measurements. Against 4 measured apparent activation energies, of silanes with silica's OH and of water with Al–CH₃, with zero-point terms added, r²SCAN+rVV10 was off by 0.27 eV on average (31% of their mean size), and too low in 2. On the same structures the error was 0.26 eV (30%) in HSE06-D3(BJ), 0.28 eV (33%) in rev-vdW-DF2, 0.48 eV (56%) in RPBE. Of 5 differences over 0.3 eV between those cases, r²SCAN+rVV10 had the right sign in 3, and was off by 0.45 eV (55%) on average. One reference was measured in supercritical CO₂, and one is our slope through two measured rates. No barrier of a metal precursor, or on a nitride, was checked. As a rough test of energies, one molecule's ligand exchanges in r²SCAN+rVV10 released this share of a whole cycle's measured heat, which includes the film's condensation: 72% for Al₂O₃. These checks, and any counts of repeated searches, are from calculations in our DFT code, another code. On our DFT code's structures for 81 cases, VASP's barriers and energies differed from that code's by a mean 0.016 eV in r²SCAN+rVV10 (1.4% of their mean size), by 0.009 eV or less in HSE06-D3(BJ) and RPBE (under 1%), and by 0.031 eV in rev-vdW-DF2 (3%). In the 38 quickest of 64 cases that were repeated whole, r²SCAN+rVV10's values differed by a median 0.013 eV (1%). But three of those searches ended with another path or site, and had values up to fourfold, or 1.5 eV, apart.", "In 97 random steps of this kind, searched with one potential, a second search with twice the tries found a path more than 0.1 eV lower, or one with no barrier, in 16, where barriers averaged 0.9 eV. Three slower ones hadn't ended, and neither search can find a mechanism that wasn't among its routes.", "In our DFT code, a finer k-mesh moved barriers and reaction energies by under 0.01 eV on average (under 1%), and by 0.17 eV at most.", "Energies are electronic ones, extrapolated to no smearing, with no zero-point, thermal or entropy terms and no spin–orbit coupling. They hold for this slab and coverage, and the slab's size wasn't varied for this case."], "reacting_bonds": {"site_and_mechanism": "at the grafted Si, with the molecule's hydrogen going straight to the Cl", "bonds_to_form": ["H120–Cl118", "Si112–H119"], "bonds_to_break": ["H119–H120", "Si112–Cl118"]}, "outcome": "One saddle was found on the path.", "values": [{"quantity": "barrier", "definition": "The energy of the saddle less that of the path's start.", "eV": {"r²SCAN+rVV10": 1.97, "CCSD(T) on a cluster": 2.25, "HSE06-D3(BJ)": 1.99, "rev-vdW-DF2": 1.93, "RPBE": 2.09, "ωB97M-V on a cluster": 2.14}, "agreement": "The slab's 3 methods with dispersion span 0.06 eV, or 3% of r²SCAN+rVV10's value.", "zero_point_term_to_add_eV": {"r²SCAN+rVV10": 0.06}}, {"quantity": "saddle's energy from the gas", "definition": "The energy of the saddle less that of the reactants apart. It's negative where the saddle lies below the gas's level.", "eV": {"r²SCAN+rVV10": 1.89, "CCSD(T) on a cluster": 2.16, "HSE06-D3(BJ)": 1.9, "rev-vdW-DF2": 1.85, "RPBE": 2.14, "ωB97M-V on a cluster": 2.06}, "agreement": "The slab's 3 methods with dispersion agree on the sign, and span 0.05 eV, or 3% of r²SCAN+rVV10's value. RPBE, without dispersion, has the same sign as r²SCAN+rVV10.", "zero_point_term_to_add_eV": {"r²SCAN+rVV10": 0.12}}, {"quantity": "reverse barrier", "definition": "The energy of the saddle less that of the path's end.", "eV": {"r²SCAN+rVV10": 1.16, "CCSD(T) on a cluster": 1.47, "HSE06-D3(BJ)": 1.24, "rev-vdW-DF2": 1.12, "RPBE": 1.18, "ωB97M-V on a cluster": 1.36}, "agreement": "The slab's 3 methods with dispersion span 0.12 eV, or 10% of r²SCAN+rVV10's value.", "zero_point_term_to_add_eV": {"r²SCAN+rVV10": -0.02}}, {"quantity": "largest rise", "definition": "Each method's own largest rise from one state to a later one, between the reactants and the products, among the states that it calculated. In r²SCAN+rVV10 it's from the path's start to the saddle.", "eV": {"r²SCAN+rVV10": 1.97, "CCSD(T) on a cluster": 2.25, "HSE06-D3(BJ)": 1.99, "rev-vdW-DF2": 1.93, "RPBE": 2.14, "ωB97M-V on a cluster": 2.14}, "agreement": "The slab's 3 methods with dispersion span 0.06 eV, or 3% of r²SCAN+rVV10's value.", "zero_point_term_to_add_eV": {"r²SCAN+rVV10": 0.06}}, {"quantity": "adsorption energy", "definition": "The energy of the path's start less that of the reactants apart. It's negative where the gas binds, before it reacts. Only places near the reacting sites were searched.", "eV": {"r²SCAN+rVV10": -0.08, "CCSD(T) on a cluster": -0.08, "HSE06-D3(BJ)": -0.09, "rev-vdW-DF2": -0.08, "RPBE": 0.06, "ωB97M-V on a cluster": -0.08}, "agreement": "The slab's 3 methods with dispersion agree on the sign, and span 0.01 eV. RPBE, without dispersion, has the opposite sign to r²SCAN+rVV10.", "zero_point_term_to_add_eV": {"r²SCAN+rVV10": 0.06}}, {"quantity": "reaction energy", "definition": "The energy of the products apart less that of the reactants apart. It's negative where the step releases energy. The surface after was relaxed from this path's end, and may not be in its lowest form.", "eV": {"r²SCAN+rVV10": 0.99, "CCSD(T) on a cluster": 0.92, "HSE06-D3(BJ)": 0.92, "rev-vdW-DF2": 0.96, "RPBE": 0.81, "ωB97M-V on a cluster": 0.94}, "agreement": "The slab's 3 methods with dispersion agree on the sign, and span 0.07 eV, or 7% of r²SCAN+rVV10's value. RPBE, without dispersion, has the same sign as r²SCAN+rVV10.", "zero_point_term_to_add_eV": {"r²SCAN+rVV10": 0.1}}, {"quantity": "reaction energy before anything leaves", "definition": "The energy of the path's end less that of the reactants apart.", "eV": {"r²SCAN+rVV10": 0.73, "CCSD(T) on a cluster": 0.69, "HSE06-D3(BJ)": 0.67, "rev-vdW-DF2": 0.73, "RPBE": 0.96, "ωB97M-V on a cluster": 0.7}, "agreement": "The slab's 3 methods with dispersion agree on the sign, and span 0.06 eV, or 8% of r²SCAN+rVV10's value. RPBE, without dispersion, has the same sign as r²SCAN+rVV10.", "zero_point_term_to_add_eV": {"r²SCAN+rVV10": 0.14}}, {"quantity": "desorption energy of what leaves", "definition": "The energy of the products apart less that of the path's end. It includes the surface's relaxation afterwards, and no barrier to it was searched for.", "eV": {"r²SCAN+rVV10": 0.26, "CCSD(T) on a cluster": 0.23, "HSE06-D3(BJ)": 0.25, "rev-vdW-DF2": 0.23, "RPBE": -0.15, "ωB97M-V on a cluster": 0.24}, "agreement": "The slab's 3 methods with dispersion agree on the sign, and span 0.03 eV, or 12% of r²SCAN+rVV10's value. RPBE, without dispersion, has the opposite sign to r²SCAN+rVV10.", "zero_point_term_to_add_eV": {"r²SCAN+rVV10": -0.04}}], "rate_constants": {"about": "log₁₀ of rates in s⁻¹ over one saddle at one site, by harmonic transition-state theory. Each takes its method's energies, and r²SCAN+rVV10's quantum vibrations of the atoms that the zero-point terms cover, with those under 50 cm⁻¹ raised to that. The spread is that of the methods with dispersion. It isn't the whole error, since tunnelling, other paths, anharmonic motion and the other atoms' entropy are left out. None is given where a barrier is too low for the theory, or from a molecule that the method binds by under 3kT. They haven't been checked against measurements, and aren't rates of growth or etching.", "tables": [{"of": "From the gas over the saddle. It's for a free site and an ideal gas at 1 Torr, and holds while adsorbed molecules mostly desorb again. None is given where they would mostly fill the site.", "rates": [{"celsius": 100, "log10_per_second": {"r²SCAN+rVV10": -22.5, "CCSD(T) on a cluster": -26.1, "HSE06-D3(BJ)": -22.6, "rev-vdW-DF2": -21.9, "RPBE": -25.8, "ωB97M-V on a cluster": -24.8}, "spread_in_decades": 4.2}, {"celsius": 200, "log10_per_second": {"r²SCAN+rVV10": -16.9, "CCSD(T) on a cluster": -19.8, "HSE06-D3(BJ)": -17.0, "rev-vdW-DF2": -16.4, "RPBE": -19.5, "ωB97M-V on a cluster": -18.7}, "spread_in_decades": 3.4}, {"celsius": 300, "log10_per_second": {"r²SCAN+rVV10": -13.2, "CCSD(T) on a cluster": -15.6, "HSE06-D3(BJ)": -13.3, "rev-vdW-DF2": -12.9, "RPBE": -15.4, "ωB97M-V on a cluster": -14.7}, "spread_in_decades": 2.7}, {"celsius": 400, "log10_per_second": {"r²SCAN+rVV10": -10.7, "CCSD(T) on a cluster": -12.7, "HSE06-D3(BJ)": -10.8, "rev-vdW-DF2": -10.4, "RPBE": -12.6, "ωB97M-V on a cluster": -12.0}, "spread_in_decades": 2.3}]}, {"of": "Backwards from the path's end over the saddle. The molecule can desorb instead, so this doesn't rank gases by how readily they react.", "rates": [{"celsius": 100, "log10_per_second": {"r²SCAN+rVV10": -3.7, "CCSD(T) on a cluster": -7.9, "HSE06-D3(BJ)": -4.7, "rev-vdW-DF2": -3.1, "RPBE": null, "ωB97M-V on a cluster": -6.4}, "spread_in_decades": 4.8}, {"celsius": 200, "log10_per_second": {"r²SCAN+rVV10": -0.5, "CCSD(T) on a cluster": -3.8, "HSE06-D3(BJ)": -1.3, "rev-vdW-DF2": 0.0, "RPBE": null, "ωB97M-V on a cluster": -2.6}, "spread_in_decades": 3.8}, {"celsius": 300, "log10_per_second": {"r²SCAN+rVV10": 1.6, "CCSD(T) on a cluster": -1.1, "HSE06-D3(BJ)": 1.0, "rev-vdW-DF2": 2.0, "RPBE": null, "ωB97M-V on a cluster": -0.1}, "spread_in_decades": 3.1}, {"celsius": 400, "log10_per_second": {"r²SCAN+rVV10": 3.1, "CCSD(T) on a cluster": 0.8, "HSE06-D3(BJ)": 2.6, "rev-vdW-DF2": 3.4, "RPBE": null, "ωB97M-V on a cluster": 1.6}, "spread_in_decades": 2.6}]}]}, "notes": ["A separate search over sites and conformers found no product of this equation alone that lies more than 0.05 eV below this path's.", "HSE06-D3(BJ)'s exact exchange is on VASP's coarser grid (PRECFOCK = Fast). "], "states": {"about": "All of these are r²SCAN+rVV10's, unless a key names another method. An atom's number is its place in the cell, and a bonded neighbour is any atom within about 1.3 times the sum of the covalent radii, which at a saddle can be a mere contact. Energies count from the surface before the step, with any arriving gas far away. An imaginary wavenumber is from DFT's curvature along a direction that the optimiser's model gave, so its size is roughly a lower limit. Stiff vibrations are the harmonic ones above 1300 cm⁻¹, of the atoms around the reacting bonds alone. A slab's gap and edges are those of the whole thin slab at its k-points, surface states and underside included, so they aren't the material's own. Where a molecule has no bound empty level, its LUMO is a state of its box. The dipole is the whole cell's, and is positive where its positive end is on top. Bader's charges are from VASP's smooth valence density, in basins that critic2 found, and in tests lay up to 0.23 e from those of our DFT code (about 6% of Si's, and 10% of H's). ", "in_order": [{"state": "the surface before the step", "is": "a minimum", "lengths_Å": {"Si112–Cl118": 2.05}, "bonded_neighbours_Å": {"Si112": "O105 1.61, Cl117 2.03, Cl118 2.05, Si114 2.34", "Cl118": "Si112 2.05"}, "bader_charges_e": {"Si112": 2.37, "Cl118": -0.74}, "gap_eV": {"r²SCAN+rVV10": 6.01, "HSE06-D3(BJ)": 6.8}, "band_edges_from_the_vacuum_eV": {"r²SCAN+rVV10": {"highest_filled": -7.78, "lowest_empty": -1.76}, "HSE06-D3(BJ)": {"highest_filled": -8.33, "lowest_empty": -1.53}}, "dipole_e_Å": -0.11}, {"state": "the arriving gas", "is": "a molecule of H₂", "lengths_Å": {"H119–H120": 0.74}, "stiff_vibrations_per_cm": [4388], "bonded_neighbours_Å": {"H119": "H120 0.74", "H120": "H119 0.74"}, "bader_charges_e": {"H119": 0.0, "H120": 0.0}, "homo_lumo_gap_eV": {"r²SCAN+rVV10": 10.86, "HSE06-D3(BJ)": 11.46}}, {"state": "the path's start", "is": "a minimum", "energy_eV": -0.08, "lengths_Å": {"H120–Cl118": 3.55, "Si112–H119": 4.1, "H119–H120": 0.75, "Si112–Cl118": 2.05}, "stiff_vibrations_per_cm": [4325], "bonded_neighbours_Å": {"Si112": "O105 1.61, Cl117 2.03, Cl118 2.05, Si114 2.34", "Cl118": "Si112 2.05", "H119": "H120 0.75", "H120": "H119 0.75"}, "bader_charges_e": {"Si112": 2.32, "Cl118": -0.74, "H119": 0.05, "H120": -0.04, "sum over the atoms from the gas": 0.0}, "gap_eV": {"r²SCAN+rVV10": 6.02, "HSE06-D3(BJ)": 6.81}, "dipole_e_Å": -0.12}, {"state": "the saddle", "is": "a saddle", "energy_eV": 1.89, "lengths_Å": {"H120–Cl118": 1.85, "Si112–H119": 1.74, "H119–H120": 0.85, "Si112–Cl118": 2.65}, "angles_deg": {"H119–H120–Cl118": 162, "Si112–Cl118–H120": 44, "H120–H119–Si112": 82, "Cl118–Si112–H119": 72}, "imaginary_wavenumber_per_cm": 446, "stiff_vibrations_per_cm": [1402, 2904], "bonded_neighbours_Å": {"Si112": "O105 1.60, H119 1.74, H120 1.83, Cl117 2.05, Cl118 2.65, Si114 2.34", "Cl118": "Si112 2.65", "H119": "H120 0.85, Si112 1.74", "H120": "H119 0.85, Si112 1.83"}, "bader_charges_e": {"Si112": 2.04, "Cl118": -0.65, "H119": -0.29, "H120": 0.21}, "gap_eV": {"r²SCAN+rVV10": 4.78, "HSE06-D3(BJ)": 5.54}, "dipole_e_Å": 0.08}, {"state": "the path's end", "is": "a minimum", "energy_eV": 0.73, "lengths_Å": {"H120–Cl118": 1.29, "Si112–H119": 1.47, "H119–H120": 3.24, "Si112–Cl118": 3.78}, "stiff_vibrations_per_cm": [2261, 2864], "bonded_neighbours_Å": {"Si112": "H119 1.47, O105 1.63, Cl117 2.04, Si114 2.35", "Cl118": "H120 1.29", "H119": "Si112 1.47", "H120": "Cl118 1.29"}, "bader_charges_e": {"Si112": 2.42, "Cl118": -0.33, "H119": -0.61, "H120": 0.34}, "gap_eV": {"r²SCAN+rVV10": 5.74, "HSE06-D3(BJ)": 6.53}, "dipole_e_Å": 0.06}, {"state": "the surface after the step", "is": "a minimum", "lengths_Å": {"Si112–H119": 1.48}, "stiff_vibrations_per_cm": [2238], "bonded_neighbours_Å": {"Si112": "H119 1.48, O105 1.62, Cl117 2.04, Si114 2.34", "H119": "Si112 1.48"}, "bader_charges_e": {"Si112": 2.42, "H119": -0.61}, "gap_eV": {"r²SCAN+rVV10": 5.73, "HSE06-D3(BJ)": 6.45}, "band_edges_from_the_vacuum_eV": {"r²SCAN+rVV10": {"highest_filled": -7.43, "lowest_empty": -1.7}, "HSE06-D3(BJ)": {"highest_filled": -7.99, "lowest_empty": -1.54}}, "dipole_e_Å": -0.07}, {"state": "the leaving gas", "is": "a molecule of HCl", "lengths_Å": {"H120–Cl118": 1.28}, "stiff_vibrations_per_cm": [2970], "bonded_neighbours_Å": {"Cl118": "H120 1.28", "H120": "Cl118 1.28"}, "bader_charges_e": {"Cl118": -0.29, "H120": 0.29}, "homo_lumo_gap_eV": {"r²SCAN+rVV10": 7.8, "HSE06-D3(BJ)": 8.31}}]}, "structures": {"about": "Positions in Å of the reacting groups and the atoms that hold them, with the vacuum along +z. The slab is periodic in its plane, so two bonded atoms may be printed a cell apart. The minima and saddles are r²SCAN+rVV10's.", "the path's start": "O105 4.91 11.63 14.20; Si112 5.18 11.86 15.77; Si114 5.93 14.02 16.24; Cl117 6.49 10.46 16.44; Cl118 3.40 11.63 16.75; H119 2.69 8.69 15.06; H120 2.02 8.65 15.40", "the saddle": "O105 4.97 11.58 14.15; Si112 5.36 11.97 15.65; Si114 5.88 14.15 16.29; Cl117 6.99 10.84 16.18; Cl118 2.87 12.77 16.03; H119 4.55 10.79 16.62; H120 3.89 11.31 16.52", "the path's end": "O105 4.90 11.66 14.23; Si112 5.66 11.86 15.65; Si114 5.87 14.15 16.16; Cl117 7.55 11.10 15.62; Cl118 2.16 12.88 16.64; H119 4.89 11.14 16.69; H120 2.94 13.64 17.33"}, "run_times": ["search for the lowest product with the learned potential PET-MAD and D3(BJ), 2 runs (120 atoms): 379 to 562 s each on 16 vCPUs (AMD EPYC).", "first guesses at the step's saddles with the learned potential PET-MAD and D3(BJ), 2 runs (120 atoms): 309 to 484 s each on 16 vCPUs (AMD EPYC).", "relaxations with a learned potential, and not DFT, 3 runs (118 to 120 atoms): 17 to 37 s each on one shared H100.", "checks of the proposed structures with the learned potential PET-MAD and D3(BJ), 3 runs (120 atoms): 36 to 105 s each on 8 vCPUs (AMD EPYC, Intel Xeon).", "search for the step's paths with the learned potential PET-MAD and D3(BJ) (120 atoms): 1,791 s on 16 vCPUs (Intel Xeon).", "searches for saddles and their ends with a learned potential, and not DFT, 3 runs (120 atoms): 31 to 97 s each on one shared H100.", "single points of a molecule or a capped cluster in HSE06-D3(BJ), ωB97M-V, r²SCAN+rVV10, in a triple-zeta basis, in PySCF, 7 runs (2 to 11 atoms): 5 to 57 s each on 8 vCPUs (AMD EPYC, Intel Xeon).", "CCSD(T) of a molecule or a capped cluster in a triple-zeta basis, with MP2 in a quadruple-zeta one, in PySCF, 7 runs (2 to 11 atoms): 5 to 73 s each on 8 vCPUs (AMD EPYC, Intel Xeon)."]}